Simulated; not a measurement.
{"formula": "Mg2HfRh3", "space_group": "P4/mmm", "property": "orbital make-up of the electronic states", "method": {"name": "r²SCAN, with Löwdin's projections of the states", "program": "our DFT code", "known_error": "In our tests on 61 crystals, our DFT code and VASP agreed within 0.05 eV on a centre and 1 point on a share nine times in ten, but another choice of orbitals often changes a share by 10 to 60% of itself, and typically moves a centre by 0.1 eV, or by 0.3 for an early metal's d and 0.7 for a metal's p."}, "notes": ["Our DFT code projects the states on free atoms' orbitals, made orthogonal by Löwdin's method, and our own script averages over energy, so counts and shares are approximate.", "A shell's centre is the mean energy of the middle 80% of its filled states, over all its element's atoms, and its marks are the means around their 10% and 90% points. Its count includes its share of the bonds, so a formally empty shell has one too.", "Energies are from the Fermi level, and states are counted down to −12 eV, or −17 for Hf 5d. A shell may have gaps between its marks, so its centre is a mean and needn't be a level. Weight in a distant band can pull a mark far out, and the centre too.", "Densities of states are of both spins, and are converged to about 5%, except beside narrow peaks and in dips. Those at the Fermi level are averaged over about 0.1 eV, so beside a steep edge they take in its tail.", "The rest of the states lies in shells that aren't named, such as most elements' outer s, or in no orbital, as between the atoms. Most metals' empty p shells aren't projected on, so their neighbours' counts and shares take in part of that weight.", "These states are calculated without spin–orbit coupling, which would split Hf 5d."], "structure": {"cell": {"a": 3.18, "c": 9.275}, "sites": [["Mg", "2g", 0, 0, 0.3431], ["Hf", "1a", 0, 0, 0], ["Rh", "1d", 0.5, 0.5, 0.5], ["Rh", "2h", 0.5, 0.5, 0.1668]], "relaxed_in": "r²SCAN", "starting_structure": "a calculated one from the Open Quantum Materials Database"}, "values": {"filled_shells": {"Hf 5d": {"electrons_per_atom": 2.9, "centre_eV": -3.16, "lower_mark_eV": -4.7, "upper_mark_eV": -0.9}, "Rh 4d": {"electrons_per_atom": 8.6, "centre_eV": -2.4, "lower_mark_eV": -4.1, "upper_mark_eV": -1.0}}, "states_at_the_fermi_level_per_eV_per_atom": 0.3, "mean_states_per_eV_per_atom_in_ranges_from_the_fermi_level": {"−1.5 to 0 eV": 0.86, "−0.3 to 0 eV": 0.37, "0 to 0.3 eV": 0.26, "0 to 1.5 eV": 0.36}, "shares_at_the_fermi_level_percent": {"Rh 4d": 53, "Hf 5d": 16, "the rest": 31}, "states_at_the_fermi_level_per_eV_per_atom_of_its_element": {"Hf 5d": 0.28, "Rh 4d": 0.32}}, "ground_state": {"method": "r²SCAN", "program": "our DFT code", "energy_above_hull_meV_per_atom": 36, "magnetic_order": "none"}, "notes_on_the_results": {"notes": ["Within 1.5 eV of the Fermi level the density of states, per eV and atom and averaged over about 0.1 eV, is highest (1.57) at the lower end of that range. Within 1.5 eV of the Fermi level it is lowest (0.18) at +0.65 eV.", "The remaining notes are on the crystal's structure and ground state.", "The crystal lies 36 meV per atom above another structure of this formula, one built by analogy with a form of ScMg₂Rh₃, in space group P-3m1."]}, "run_times": {"this_property": ["Our DFT code, r²SCAN single point with density of states (6 atoms, 484 k-points, 3,087-point k-mesh for the density of states): 65 s on 4 vCPUs (Intel Xeon)."]}}